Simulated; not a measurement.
{"formula": "BaTiO3", "space_group": "P4mm", "property": "a dopant's or impurity's charge states, levels and formation energy", "of": {"defect": "In on Ba's site"}, "series": ["Guests on Ba's site in BaTiO3 (P4mm)", "In on Ba's site in different crystals"], "results": {"r²SCAN": {"method": {"name": "r²SCAN supercell at one k-point, searched from several starting structures in PBEsol, corrected for its size, and set against HSE06's band edges, with the energies of the states that are stable or nearly so from a larger supercell of 130 atoms", "program": "VASP 6.6.1 for the supercells and the alignment of the band edges, and our DFT code for the host's permittivities, gap in HSE06 and competing phases, with our own scripts for the search, the relaxations and the size correction", "known_error": "As it's run here, 16 levels of single donors were 0.12 eV from measured ones on average, or 39% of their mean depth. It gave no value for 4 more, which may be the harder ones. The tests of the method as it's run here weren't blind: the calculation, and our rules for which values count, were refined after results on those cases had been seen, though nothing was fitted to them. With earlier builds and no larger supercell, a blind test missed our pass mark on 20 donors, whose depths were 0.15 eV from measured ones on average (75% of the mean depth). Formation energies were checked only for 8 interstitial 3d metals in Si, and were 0.43 eV (16%) from measured ones on average, and mostly too low.", "formation_energies": "They are VASP's, all raised by 0.05 eV, which is our DFT code's difference from it on single points at a charge of +1, each with its own elements. That is because VASP's PAW files here are lighter. At a charge of −1 the shifted energy still lies about 0.12 eV below our DFT code's."}, "values": {"host_band_gap_in_HSE06_eV": 3.31, "stable_charges": [1, 0, -1], "transition_levels": [{"charges": "+1/0", "above_valence_band_eV": 2.44, "below_conduction_band_eV": 0.87}, {"charges": "0/-1", "above_valence_band_eV": 2.76, "below_conduction_band_eV": 0.54}], "formation_energy_with_fermi_level_at_valence_band_top_eV": {"+1": -0.89, "0": 1.54, "-1": 4.31}, "formation_energy_with_fermi_level_in_mid_gap_eV": 0.76, "growth_for_these_energies": {"favours_the_defect": "most", "chemical_potentials_from_elements_at_0_K_eV": {"In": -0.02, "Ba": -3.81}, "in_equilibrium_with": ["solid InO from Alexandria", "solid Ba₄Ti₁₃O₃₀ from the Materials Project"]}, "unpaired_electrons": {"+1": 0, "0": 1, "-1": 0}, "capture_of_a_carrier": {"charge_before": 0, "captures": "hole", "zero_phonon_line_eV": 2.44, "relaxation_energy_eV": 0.84, "mean_phonon_energy_meV": 47, "huang_rhys_factor": 18.0, "classical_barrier_to_nonradiative_capture_eV": 0.75, "emission_peak_if_radiative_eV": 1.59, "emission_width_at_300_K_eV": 0.55}}, "bader_charges": {"method": "Bader's partition of r²SCAN's density in our DFT code, on VASP's structures and spins, in units of e. They are usually much smaller than formal charges.", "by_the_cell's_charge": {"+1": {"guest": 1.94, "atom_that_it_replaces": 1.57, "nearest_neighbours": [{"element": "O", "count": 6, "mean_charge": -1.29, "in_the_perfect_crystal": -1.29}]}, "0": {"guest": 1.4, "atom_that_it_replaces": 1.57, "nearest_neighbours": [{"element": "O", "count": 4, "mean_charge": -1.31, "in_the_perfect_crystal": -1.3}]}, "−1": {"guest": 0.84, "atom_that_it_replaces": 1.57, "nearest_neighbours": [{"element": "O", "count": 12, "mean_charge": -1.28, "in_the_perfect_crystal": -1.29}]}}}, "second_code": {"method": "Our DFT code repeated the stable states in r²SCAN as single points on VASP's structures and spins, with its own PAW files and its own energies of the elements. It then searched each for a lower electronic state, with the spin free and the atoms held. The structures, the band edges, any change in a larger supercell and any hydrogen-like estimate are taken from the first calculation, so those aren't checked.", "levels_above_valence_band": {"(+1/0)": {"VASP_eV": 2.44, "dft_eV": 2.49, "difference_as_percent_of_the_gap": 1.7}, "(0/−1)": {"VASP_eV": 2.76, "dft_eV": 2.82, "difference_as_percent_of_the_gap": 1.8}}, "formation_energy_from_the_elements_in_mid_gap": {"VASP_eV": 4.49, "dft_eV": 4.54, "difference_as_percent": 1.1}, "search_by_charge": {"+1": "It found no state more than 0.05 eV lower.", "0": "It found no state more than 0.05 eV lower.", "−1": "It found no state more than 0.05 eV lower."}}, "g0w0": {"method": "Our DFT code ran G₀W₀ from r²SCAN, without spin–orbit coupling, on the host's own cell, with a k-mesh of 4×4×4, and on the defect's closed shells, with the supercell's 60 sites and one k-point. A closed shell's quasiparticle gives the level with the atoms held, and our own code corrects that for the cell's size, taking its charge as a point. VASP's energy of the relaxation that follows is added where an electron leaves, and subtracted where one arrives. A level that takes several electrons at once is the mean of its steps. These levels weren't converged in the cell's size or checked against measurements, and a d or f level can depend strongly on the functional from which G₀W₀ starts.", "host's_gap_eV": 3.32, "levels": {"(+1/0)": {"r²SCAN's_level_as_percent_of_HSE06's_gap": 74, "G₀W₀'s_level_above_its_valence_band_eV": 2.44, "as_percent_of_its_gap": 73, "steps": [{"from_charge": 1, "to_charge": 0, "G₀W₀'s_level_with_the_atoms_held_eV": 3.51, "r²SCAN's_relaxation_energy_eV": 1.03, "change_in_a_larger_supercell_eV": -0.04}]}, "(0/−1)": {"r²SCAN's_level_as_percent_of_HSE06's_gap": 84, "G₀W₀'s_level_above_its_valence_band_eV": 2.46, "as_percent_of_its_gap": 74, "steps": [{"from_charge": -1, "to_charge": 0, "G₀W₀'s_level_with_the_atoms_held_eV": 1.38, "r²SCAN's_relaxation_energy_eV": 1.06, "change_in_a_larger_supercell_eV": 0.02}]}}}}, "HSE06": {"method": {"name": "HSE06 supercell at one k-point, with the atoms relaxed from where r²SCAN left them after a search in PBEsol, and corrected for its size, with r²SCAN's changes of energy in a larger supercell of 130 atoms", "program": "Our DFT code, after the semilocal runs in VASP 6.6.1, with our own scripts for the search, the relaxations and the size correction", "known_error": "As it's run here, 19 levels of single donors were 0.10 eV from measured ones on average, or 32% of their mean depth. It gave no value for 1 more, which may be the harder ones. The tests of the method as it's run here weren't blind: the calculation, and our rules for which values count, were refined after results on those cases had been seen, though nothing was fitted to them. With an earlier build of VASP, no larger supercell and the atoms held, a blind test missed our pass mark on 20 donors, whose depths were 0.13 eV from measured ones on average (59% of the mean depth)."}, "values": {"host_band_gap_eV": 3.35, "stable_charges": [1, 0, -1], "transition_levels": [{"charges": "+1/0", "above_valence_band_eV": 2.49, "below_conduction_band_eV": 0.85}, {"charges": "0/-1", "above_valence_band_eV": 2.73, "below_conduction_band_eV": 0.62}], "capture_of_a_carrier": {"charge_before": 0, "captures": "hole", "zero_phonon_line_eV": 2.49, "relaxation_energy_eV": 0.98, "mean_phonon_energy_meV": 54, "huang_rhys_factor": 18.1, "classical_barrier_to_nonradiative_capture_eV": 0.58, "emission_peak_if_radiative_eV": 1.51, "emission_width_at_300_K_eV": 0.61}}}, "DD-RSH-CAM": {"method": {"name": "DD-RSH-CAM supercell at one k-point, with the atoms relaxed from where r²SCAN left them after a search in PBEsol, and corrected for its size, with r²SCAN's changes of energy in a larger supercell of 130 atoms", "program": "Our DFT code, after the semilocal runs in VASP 6.6.1, with our own scripts for the search, the relaxations and the size correction", "known_error": "As it's run here, 20 levels of single donors were 0.15 eV from measured ones on average, or 50% of their mean depth, and mostly too deep. The tests of the method as it's run here weren't blind: the calculation, and our rules for which values count, were refined after results on those cases had been seen, though nothing was fitted to them. With an earlier build of VASP, no larger supercell and the atoms held, a blind test missed our pass mark on 17 donors, whose depths were 0.19 eV from measured ones on average (79% of the mean depth)."}, "values": {"host_band_gap_eV": 4.31, "stable_charges": [1, 0, -1], "transition_levels": [{"charges": "+1/0", "above_valence_band_eV": 3.05, "below_conduction_band_eV": 1.27}, {"charges": "0/-1", "above_valence_band_eV": 3.35, "below_conduction_band_eV": 0.97}], "capture_of_a_carrier": {"charge_before": 0, "captures": "hole", "zero_phonon_line_eV": 3.05, "relaxation_energy_eV": 1.0, "mean_phonon_energy_meV": 56, "huang_rhys_factor": 17.8, "classical_barrier_to_nonradiative_capture_eV": 1.05, "emission_peak_if_radiative_eV": 2.05, "emission_width_at_300_K_eV": 0.62}}}}, "agreement": "The functionals r²SCAN, HSE06 and DD-RSH-CAM agree that this defect can turn positive (a donor level) or negative (an acceptor level), and that it is stable at a charge of +1, 0 and −1. A level counts here however deep it is, and needn't dope the crystal. Of the levels that can be compared, (0/−1) differs most: r²SCAN, HSE06 and DD-RSH-CAM put it 83%, 81% and 78% of the way up their gaps, and differ by 5% of the gap. These results aren't independent: the hybrids start from r²SCAN's structures and spins, or from each other's, and try no other charge, and r²SCAN takes HSE06's band edges.", "formation_energy_from_the_elements_in_mid_gap": {"about": "The guest comes from its element at 0 K, and any atom that it replaces returns to its own, so no compound limits their chemical potentials. The Fermi level is in the middle of HSE06's gap, and each method has its own lowest charge there. The elements have r²SCAN's structures and magnetic orders in each method, but for weak moments and moves worth under 0.05 eV, and any change that r²SCAN found in a larger supercell is added in each. Unless it's noted otherwise, the r²SCAN and rev-vdW-DF2 values are VASP's, shifted by our DFT code's difference from it on single points in r²SCAN. The HSE06 value comes from the same code and supercells as its levels, with no dispersion forces. The rev-vdW-DF2 value comes from single points in VASP on r²SCAN's structures and spins, at each charge within 0.5 eV of the lowest in r²SCAN. HSE06's and rev-vdW-DF2's formation energies haven't been checked against measurements.", "r²SCAN": {"program": "VASP, shifted towards our DFT code", "charge": 1, "energy_eV": 4.54}, "HSE06": {"program": "our DFT code", "charge": 1, "energy_eV": 4.49, "by_charge_with_fermi_level_at_valence_band_top_eV": {"+1": 2.82, "0": 5.31, "−1": 8.04}}, "rev-vdW-DF2": {"program": "VASP, shifted towards our DFT code", "charge": 1, "energy_eV": 4.85}, "agreement": {"on_the_sign": "they agree", "spread_eV": 0.36, "spread_as_percent_of_the_mean_size": 8}}, "explaining_quantities": {"about": "These are for the first supercell, and the charges that came out stable, except those whose energy is only an estimate. Each functional relaxes from the last one's structure, and stops once it's predicted to gain under 8 meV more (16 in r²SCAN, after its first step), so distances may be a few hundredths of an Å off its own minimum, or still the last one's. One k-point can split bonds that should be equal, by as much as 6% for a soft centre in a narrow gap, and so a splitting of that size doesn't show a real distortion. A guest's move off its site may be false too. Orbitals are Kohn–Sham ones at the supercell's one k-point, which misses the band edges, and count from that functional's own valence-band top with no correction for the cell's charge, so they aren't transition levels. The nearest atoms needn't all be bonded.", "host_band_edges_on_r²SCAN's_structure_with_the_mean_potentials_aligned": {"r²SCAN": {"valence_band_top_eV": 0.0, "conduction_band_bottom_eV": 2.18}, "HSE06": {"valence_band_top_eV": -0.72, "conduction_band_bottom_eV": 2.58}}, "r²SCAN": {"moments_and_shares": "within VASP's atomic spheres", "nearest_atoms_of_the_replaced_atom_Å": {"O": [2.8, 2.8, 2.81, 2.81, 2.81, 2.81, 2.81, 2.81, 2.91, 2.91, 2.92, 2.92]}, "by_charge": {"+1": {"nearest_atoms_Å": {"O": [2.18, 2.24, 2.26, 2.3, 2.39, 2.41, 3.1, 3.1], "Ti": [3.09, 3.1, 3.32, 3.35]}, "guest_off_its_site_Å": 0.76, "largest_move_of_a_host_atom_Å": 0.4, "the_cell's_moment_μB": 0, "highest_filled_orbital": {"eV": -0.28, "percent_on_the_guest": 0}, "lowest_empty_orbital": {"eV": 2.49, "percent_on_the_guest": 33}}, "0": {"nearest_atoms_Å": {"O": [2.29, 2.31, 2.36, 2.38, 2.83, 2.89, 2.91, 2.96], "Ti": [3.21, 3.24, 3.25, 3.26]}, "guest_off_its_site_Å": 0.6, "largest_move_of_a_host_atom_Å": 0.1, "the_cell's_moment_μB": 1, "moment_on_the_guest_μB": 0.44, "highest_filled_orbital": {"eV": 1.45, "percent_on_the_guest": 52}, "lowest_empty_orbital": {"eV": 2.54, "percent_on_the_guest": 41}}, "-1": {"no_atom_moved_in_this_functional": true, "nearest_atoms_Å": {"O": [2.7, 2.72, 2.73, 2.75, 2.84, 2.85, 2.87, 2.88, 3.06, 3.07, 3.07, 3.1]}, "guest_off_its_site_Å": 0.16, "largest_move_of_a_host_atom_Å": 0.06, "the_cell's_moment_μB": 0, "highest_filled_orbital": {"eV": 1.53, "percent_on_the_guest": 54}, "lowest_empty_orbital": {"eV": 2.57, "percent_on_the_guest": 0}}}}, "HSE06": {"moments_and_shares": "Hirshfeld's and Voronoi's, in our DFT code", "nearest_atoms_of_the_replaced_atom_Å": {"O": [2.78, 2.79, 2.79, 2.79, 2.81, 2.81, 2.82, 2.82, 2.93, 2.93, 2.93, 2.94]}, "by_charge": {"+1": {"nearest_atoms_Å": {"O": [2.15, 2.17, 2.2, 2.24, 2.47, 2.57, 3.12, 3.16], "Ti": [3.07, 3.1, 3.29, 3.31]}, "guest_off_its_site_Å": 0.84, "largest_move_of_a_host_atom_Å": 0.36, "the_cell's_moment_μB": 0, "highest_filled_orbital": {"eV": -0.35, "percent_on_the_guest": 0}, "lowest_empty_orbital": {"eV": 3.55, "percent_on_the_guest": 42}}, "0": {"nearest_atoms_Å": {"O": [2.26, 2.27, 2.31, 2.32, 2.92, 2.95, 2.97, 3.0], "Ti": [3.21, 3.22, 3.22, 3.25]}, "guest_off_its_site_Å": 0.67, "largest_move_of_a_host_atom_Å": 0.11, "the_cell's_moment_μB": 1, "moment_on_the_guest_μB": 0.54, "highest_filled_orbital": {"eV": 1.89, "percent_on_the_guest": 50}, "lowest_empty_orbital": {"eV": 3.7, "percent_on_the_guest": 45}}, "-1": {"nearest_atoms_Å": {"O": [2.66, 2.72, 2.74, 2.79, 2.83, 2.83, 2.92, 2.92, 3.06, 3.11, 3.11, 3.16]}, "guest_off_its_site_Å": 0.17, "largest_move_of_a_host_atom_Å": 0.1, "the_cell's_moment_μB": 0, "highest_filled_orbital": {"eV": 1.78, "percent_on_the_guest": 51}, "lowest_empty_orbital": {"eV": 3.9, "percent_on_the_guest": 0}}}}, "DD-RSH-CAM": {"moments_and_shares": "Hirshfeld's and Voronoi's, in our DFT code", "nearest_atoms_of_the_replaced_atom_Å": {"O": [2.78, 2.79, 2.79, 2.79, 2.81, 2.81, 2.82, 2.82, 2.93, 2.93, 2.93, 2.94]}, "by_charge": {"+1": {"nearest_atoms_Å": {"O": [2.12, 2.13, 2.15, 2.18, 2.6, 2.8, 3.07, 3.15], "Ti": [3.07, 3.13, 3.24, 3.25]}, "guest_off_its_site_Å": 0.89, "largest_move_of_a_host_atom_Å": 0.28, "the_cell's_moment_μB": 0, "highest_filled_orbital": {"eV": -0.4, "percent_on_the_guest": 0}, "lowest_empty_orbital": {"eV": 4.24, "percent_on_the_guest": 48}}, "0": {"nearest_atoms_Å": {"O": [2.24, 2.26, 2.29, 2.3, 2.94, 2.97, 2.98, 3.01], "Ti": [3.19, 3.21, 3.21, 3.24]}, "guest_off_its_site_Å": 0.69, "largest_move_of_a_host_atom_Å": 0.11, "the_cell's_moment_μB": 1, "moment_on_the_guest_μB": 0.55, "highest_filled_orbital": {"eV": 2.25, "percent_on_the_guest": 53}, "lowest_empty_orbital": {"eV": 4.59, "percent_on_the_guest": 48}}, "-1": {"nearest_atoms_Å": {"O": [2.64, 2.71, 2.72, 2.77, 2.84, 2.84, 2.93, 2.93, 3.08, 3.13, 3.13, 3.18]}, "guest_off_its_site_Å": 0.2, "largest_move_of_a_host_atom_Å": 0.11, "the_cell's_moment_μB": 0, "highest_filled_orbital": {"eV": 2.11, "percent_on_the_guest": 53}, "lowest_empty_orbital": {"eV": 4.88, "percent_on_the_guest": 0}}}}}, "structure": {"host": {"relaxed_in": "r²SCAN", "relaxed_by": "our DFT code", "cell": {"a": 3.972, "c": 4.113}, "sites": [["Ba", "1a", 0, 0, 0], ["Ti", "1b", 0.5, 0.5, 0.4818], ["O", "1b", 0.5, 0.5, 0.0394], ["O", "2c", 0.5, 0, 0.5223]], "starting_structure": "a measured one from the Crystallography Open Database"}, "defect_in_r²SCAN": {"supercell_vectors_Å": [[-3.972, -7.944, -4.113], [3.972, -7.944, 4.113], [-7.944, 3.972, 4.113]], "the_16_nearest_atoms_from_the_guest_by_charge_Å": {"+1": [["O", 0.01, -1.72, -1.35], ["O", -1.86, 0.22, -1.22], ["O", 1.89, 0.22, -1.22], ["O", 0.02, 2.04, -1.06], ["O", -1.65, -1.49, 0.86], ["O", 1.68, -1.49, 0.86], ["Ti", -2.03, -1.8, -1.48], ["O", 2.0, 2.2, 0.88], ["O", -1.99, 2.21, 0.87], ["Ti", 2.06, -1.79, -1.48], ["Ti", 2.0, 2.26, -1.39], ["Ti", -2.01, 2.27, -1.41], ["O", 0.04, -1.74, 3.03], ["Ba", 0.02, 0.26, -3.49], ["O", -1.98, 0.29, 2.94], ["O", 2.02, 0.27, 2.94]], "0": [["O", -1.86, 0.05, -1.33], ["O", 0.05, -1.88, -1.34], ["O", 1.95, 0.04, -1.32], ["O", 0.05, 1.97, -1.33], ["O", -1.93, -1.93, 0.72], ["O", 2.02, -1.94, 0.73], ["O", -1.95, 2.03, 0.73], ["O", 2.03, 2.03, 0.73], ["Ti", -1.99, -1.99, -1.53], ["Ti", 2.06, -1.98, -1.53], ["Ti", 2.01, 2.04, -1.52], ["Ti", -2.0, 2.06, -1.53], ["O", -1.96, 0.06, 2.77], ["O", 0.06, -1.97, 2.76], ["O", 0.05, 2.06, 2.75], ["O", 2.06, 0.04, 2.76]], "-1": [["O", -1.97, 0.0, -1.85], ["O", 0.04, -1.99, -1.86], ["O", 0.03, 2.0, -1.85], ["O", 2.03, 0.01, -1.85], ["O", -1.99, -2.0, 0.3], ["O", -1.99, 2.02, 0.29], ["O", 2.04, -2.0, 0.29], ["O", 2.04, 2.02, 0.29], ["O", -1.99, 0.01, 2.32], ["O", 0.03, -2.01, 2.32], ["O", 0.03, 2.02, 2.32], ["O", 2.05, 0.0, 2.33], ["Ti", 1.97, 1.98, -1.96], ["Ti", 1.98, -1.98, -1.97], ["Ti", -1.99, -1.97, -1.97], ["Ti", -1.99, 2.0, -1.97]]}}}, "notes": {"on all the methods": ["By its imaginary polar vibration the perfect crystal would distort at 0 K, and these numbers are for the undistorted form.", "Charges from +1 to −1 were calculated, in a supercell of 60 atoms whose images lie 9.8 Å apart. There, at one mean-value k-point, away from Γ, VASP relaxed 39 defect structures with PBEsol, and then, with r²SCAN, the best at each charge that the defect held. A relaxation stops, often at its first step in the second functional, once it is predicted to gain under 4 meV more in the first or 8 meV in the second (16 after its first step), and that gain is counted. One that runs out of steps may have up to 50 meV left. The size correction (after Kumagai and Oba) uses a static permittivity taken as 21 to over 200 by axis. In our DFT code's perturbation theory with r²SCAN a polar vibration is imaginary, at 130i cm⁻¹, so the crystal has no static permittivity of its own, and that vibration is taken as real and very soft. Of the structures in PBEsol, 20 began from random distortions, at charges of +1, 0 and −1. Where PBEsol left other forms near the best there, the lowest few were relaxed in r²SCAN too. Last, four in PBEsol began from the best structure of a nearby charge. That stage found no clearly lower state that is counted.", "Only the nearest neighbours are listed, so longer bonds may be left out.", "Every value leaves out spin–orbit coupling, which in r²SCAN hardly changes the host's gap.", "The host was relaxed with its symmetry kept. On a coarser k-mesh that both codes took, VASP's gap with the supercell's PAW files differs from our DFT code's in HSE06 by −0.095 eV (−2.9%), and in DD-RSH-CAM by −0.104 eV (−2.4%). The conduction-band bottom is set by our DFT code's gap, so depths below it from VASP's cells would change by as much against VASP's own.", "DD-RSH-CAM's share of exact exchange comes from the electronic permittivity in r²SCAN, and wasn't made self-consistent. Fitted to the screening in the random-phase approximation on r²SCAN's bands, its inverse range is 1.45 Å⁻¹.", "The search can still miss a lower structure. In 91 settled defects of a random sample, twelve further random starting structures at each charge that they held lowered the least energy at some Fermi level by over 0.1 eV in 11, in r²SCAN's first supercell. The median of those falls was 0.4 eV (17% of the gap), and the largest 1.9 eV. Counting unstable charges too, 27 of 424 states fell by over 0.1 eV. This record's values include no such further random structures.", "To scale any error here, 0.1 eV is 3% of this crystal's gap in HSE06. The tests and other runs of ours that the methods' notes cite mostly used earlier builds of the programs."], "on r²SCAN": ["Aligned by the mean electrostatic potential, HSE06's valence-band top lies 0.73 eV below r²SCAN's, and its conduction-band bottom 0.40 eV above r²SCAN's, whose gap is 2.18 eV with the supercell's settings. Unless it is said below, a deep level stays put while those edges move, so its depth changes by that edge's shift.", "With r²SCAN, VASP also relaxed the states that are stable or nearly so in a larger supercell, of 130 atoms whose images lie 12.6 Å apart, and corrected them likewise. That changed their energies by +0.01 eV at +1, −0.03 eV at 0 and −0.01 eV at −1. The results include those changes, while the structures and the relaxation that follows a capture are the first cell's. Any other charge takes the change of the nearest one that was repeated. Counting from the valence-band top, the first cell alone gave (+1/0) at 2.48 eV; (0/−1) at 2.74 eV.", "At a charge of +1, it has 6 O at 2.18 to 2.41 Å, where Ba had 12 O at 2.79 to 2.93 Å (of which 6 O are now 3.10 to 3.65 Å away), and lies 0.8 Å off the site. At a charge of 0, with one unpaired electron and 58% of the atoms' spin on one In, it has 8 O at 2.29 to 2.96 Å, where Ba had 12 O at 2.79 to 2.93 Å (of which 4 O are now 3.39 to 3.45 Å away), and lies 0.6 Å off the site. At a charge of −1, it has 12 O at 2.70 to 3.10 Å, where Ba had 12 O at 2.79 to 2.93 Å.", "At a charge of 0 the defect can capture a hole from the valence-band top, which frees 2.44 eV. The atoms then move, by 4.1 amu^½ Å in mass-weighted distance, and give 0.84 eV to phonons, so the emission peaks at 1.59 eV. Of that relaxation, 0.38 eV is the correction for the cell's size, mostly for the ions' polarisation beyond it. The motion and its forces are only those within the cell. By the forces that set off that motion, the phonons' mean energy is 47 meV, and so the Huang–Rhys factor is 18. That makes the band 0.47 eV wide at half its height in the cold, and 0.55 eV at 300 K. The two states' parabolas cross 0.75 eV up, which is the classical barrier to capture without light. Any error in HSE06's gap passes into these energies. Stiff modes rule the phonons' mean energy, so the Huang–Rhys factor is a lower bound. The hole is taken from its band's edge, though by this method it first traps itself in this crystal, by perhaps 0.20 eV, which would lower the zero-phonon line by as much. In our tests of an earlier version of this method in GaN, emission peaks were 0.15 to 0.9 eV too low, or 4 to 26% of its gap.", "O₂ is taken as no richer than at 1000 K and 1 bar, and all else is at 0 K. With the Fermi level less than 0.89 eV above the valence-band top its energy is below zero, so it would form until it had pushed the Fermi level back.", "In such a compound of Ti, HSE06's gap may be too wide as well as too narrow, and the levels' depths err with it. The edges' error also passes into the formation energies of charged states, and of those with a shallow or localised carrier.", "The chemical potentials rest on energies at 0 K in r²SCAN, by our DFT code, of the elements, the host and any competing phases, each relaxed within its symmetry and searched for lower magnetic states in small cells. Those phases were picked from lists of known and predicted crystals by earlier calculations and learned potentials' estimates, so one may have been missed. Unmeasured cells that seem to be only the host with a little of the guest weren't counted.", "The formation energy depends only on the difference between the two chemical potentials, and other pairs may give the same.", "The potentials depend on a compound of which our lists have no measured structure. If it isn't really so stable, the defect would usually cost less."], "on HSE06": ["Our DFT code then relaxed the perfect cell and three of the defect's structures in HSE06, on the same lattice. The perfect cell's atoms moved by up to 0.03 Å, which gained 0.16 eV, and the defect's structures were given the same moves beforehand. The valence-band top and the gap of 3.35 eV are HSE06's by our DFT code for the crystal's own cell, whose atoms were relaxed likewise, but on a k-mesh and with its symmetry kept. That widened the gap by 0.04 eV.", "At each structure's end our DFT code searched for a lower electronic state, with the net spin free. The atoms were held in that search, so it can miss a state that is lower only once they have moved. For the states that count it found none more than 0.03 eV lower.", "With r²SCAN, VASP also relaxed the states that are stable or nearly so in a larger supercell, of 130 atoms whose images lie 12.6 Å apart, and corrected them likewise. That changed their energies by +0.01 eV at +1, −0.03 eV at 0 and −0.01 eV at −1. HSE06 wasn't run in that cell, and its energies at those charges are given the same changes. Any other charge takes the change of the nearest one that was repeated.", "As the Fermi level rises through the gap, the defect's charge goes from +1 to 0, then −1. (+1/0) lies 2.49 eV above the valence-band top and 0.85 eV below the conduction-band bottom. (0/−1) lies 2.73 eV above the valence-band top and 0.62 eV below the conduction-band bottom.", "Counting from the valence-band top, the study from r²SCAN's energies, in HSE06's gap of 3.31 eV on r²SCAN's structure, has (+1/0) at 2.44 eV; (0/−1) at 2.76 eV.", "At a charge of +1, it has 6 O at 2.15 to 2.57 Å, where Ba had 12 O at 2.78 to 2.94 Å (of which 6 O are now 3.12 to 3.73 Å away), and lies 0.8 Å off the site. At a charge of 0, with one unpaired electron and 55% of the atoms' spin on one In, it has 8 O at 2.26 to 3.00 Å, where Ba had 12 O at 2.78 to 2.94 Å (of which 4 O are now 3.48 to 3.51 Å away), and lies 0.7 Å off the site. At a charge of −1, it has 12 O at 2.66 to 3.16 Å, where Ba had 12 O at 2.78 to 2.94 Å.", "The defect's own relaxation in HSE06 gained 0.10 eV at +1, 0.05 eV at 0 and 0.08 eV at −1.", "At a charge of 0 the defect can capture a hole from the valence-band top, which frees 2.49 eV. The atoms then move, by 4.0 amu^½ Å in mass-weighted distance, and give 0.98 eV to phonons, so the emission peaks at 1.51 eV. Of that relaxation, 0.40 eV is the correction for the cell's size, mostly for the ions' polarisation beyond it. The motion and its forces are only those within the cell. By the forces that set off that motion, the phonons' mean energy is 54 meV, and so the Huang–Rhys factor is 18. That makes the band 0.54 eV wide at half its height in the cold, and 0.61 eV at 300 K. The two states' parabolas cross 0.58 eV up, which is the classical barrier to capture without light. Any error in HSE06's gap passes into these energies. Stiff modes rule the phonons' mean energy, so the Huang–Rhys factor is a lower bound. This hybrid's light, as it's calculated here, wasn't checked against measurement.", "The charge 0 is stable by only 0.12 eV, which is within this method's error, so it may not be stable at all. In such a compound of Ti, HSE06's gap may be too wide as well as too narrow, and the levels' depths err with it."], "on DD-RSH-CAM": ["Our DFT code then relaxed the perfect cell and three of the defect's structures in DD-RSH-CAM, on the same lattice. The perfect cell's atoms moved by up to 0.04 Å, which gained 0.24 eV, and the defect's structures were given the same moves beforehand. The valence-band top and the gap of 4.31 eV are DD-RSH-CAM's by our DFT code for the crystal's own cell, whose atoms were relaxed likewise, but on a k-mesh and with its symmetry kept. That widened the gap by 0.05 eV. DD-RSH-CAM's share of exact exchange falls from 100% at short range to 18% at long range, which is the inverse of the crystal's electronic permittivity, and is half way between at 0.3 Å. Where a band edge is made of d levels whose shell isn't full, DD-RSH-CAM's gap can be far too wide: by 1 to 3 eV in the monoxides from MnO to NiO (Liu et al., 2020, J. Phys.: Condens. Matter 32, 015502). In our tests it is 0.7 eV too wide in TiO₂, whose shell is empty, and in LiCoO₂, whose cobalt has no moment, it is 6.5 eV where HSE06 gives 4.2.", "At each structure's end our DFT code searched for a lower electronic state, with the net spin free. The atoms were held in that search, so it can miss a state that is lower only once they have moved. For the states that count it found none more than 0.03 eV lower.", "With r²SCAN, VASP also relaxed the states that are stable or nearly so in a larger supercell, of 130 atoms whose images lie 12.6 Å apart, and corrected them likewise. That changed their energies by +0.01 eV at +1, −0.03 eV at 0 and −0.01 eV at −1. DD-RSH-CAM wasn't run in that cell, and its energies at those charges are given the same changes. Any other charge takes the change of the nearest one that was repeated.", "As the Fermi level rises through the gap, the defect's charge goes from +1 to 0, then −1. (+1/0) lies 3.05 eV above the valence-band top and 1.27 eV below the conduction-band bottom. (0/−1) lies 3.35 eV above the valence-band top and 0.97 eV below the conduction-band bottom.", "Counting from the valence-band top, the study from r²SCAN's energies, in HSE06's gap of 3.3 eV, has (+1/0) at 2.44 eV; (0/−1) at 2.76 eV. That puts (+1/0) 0.87 eV and (0/−1) 0.54 eV below HSE06's conduction-band bottom.", "At a charge of +1, it has 6 O at 2.12 to 2.80 Å, where Ba had 12 O at 2.77 to 2.95 Å (of which 6 O are now 3.07 to 3.75 Å away), and lies 0.9 Å off the site. At a charge of 0, with one unpaired electron and 55% of the atoms' spin on one In, it has 8 O at 2.24 to 3.01 Å, where Ba had 12 O at 2.77 to 2.95 Å (of which 4 O are now 3.50 to 3.53 Å away), and lies 0.7 Å off the site. At a charge of −1, it has 12 O at 2.64 to 3.18 Å, where Ba had 12 O at 2.77 to 2.95 Å.", "The defect's own relaxation in DD-RSH-CAM gained 0.15 eV at +1, 0.06 eV at 0 and 0.08 eV at −1.", "At a charge of 0 the defect can capture a hole from the valence-band top, which frees 3.05 eV. The atoms then move, by 3.5 amu^½ Å in mass-weighted distance, and give 1.00 eV to phonons, so the emission peaks at 2.05 eV. Of that relaxation, 0.39 eV is the correction for the cell's size, mostly for the ions' polarisation beyond it. The motion and its forces are only those within the cell. By the forces that set off that motion, the phonons' mean energy is 56 meV, and so the Huang–Rhys factor is 18. That makes the band 0.56 eV wide at half its height in the cold, and 0.62 eV at 300 K. The two states' parabolas cross 1.1 eV up, which is the classical barrier to capture without light. Any error in DD-RSH-CAM's gap passes into these energies. Stiff modes rule the phonons' mean energy, so the Huang–Rhys factor is a lower bound. This hybrid's light, as it's calculated here, wasn't checked against measurement."]}, "run_times": ["HSE06 single point, with a search for lower states, in our DFT code, 2 runs (60 atoms): 97 to 219 s each on 8 vCPUs (AMD EPYC).", "HSE06 relaxation, with a search for lower states, in our DFT code, 4 runs (60 atoms): 163 to 2,125 s each on 8 vCPUs (AMD EPYC, Intel Xeon).", "HSE06 band edges of the host in our DFT code (5 atoms): 8 s on 16 vCPUs (AMD EPYC).", "HSE06 relaxation of the host's own cell in our DFT code (5 atoms): 14 s on 8 vCPUs (AMD EPYC).", "HSE06 band edges of the host in our DFT code (5 atoms): 40 s on 8 vCPUs (Intel Xeon).", "DD-RSH-CAM single point, with a search for lower states, in our DFT code, 2 runs (60 atoms): 126 to 339 s each on 8 vCPUs (AMD EPYC).", "DD-RSH-CAM relaxation, with a search for lower states, in our DFT code, 4 runs (60 atoms): 299 to 2,141 s each on 8 vCPUs (AMD EPYC, Intel Xeon).", "DD-RSH-CAM band edges of the host in our DFT code (5 atoms): 9 s on 16 vCPUs (AMD EPYC).", "DD-RSH-CAM relaxation of the host's own cell in our DFT code (5 atoms): 21 s on 8 vCPUs (AMD EPYC).", "DD-RSH-CAM band edges of the host in our DFT code (5 atoms): 21 s on 8 vCPUs (AMD EPYC).", "HSE06 single point of a reference in our DFT code, 2 runs (1 atoms): 19 to 26 s each on 8 vCPUs (AMD EPYC).", "r²SCAN single point, with a search for lower states, in our DFT code, 4 runs (60 atoms): 29 to 46 s each on 8 vCPUs (AMD EPYC).", "r²SCAN single point of a reference in our DFT code, 2 runs (1 atoms): 2 to 4 s each on 8 vCPUs (AMD EPYC).", "G₀W₀ of the host in our DFT code (5 atoms): 9 s on 16 vCPUs (AMD EPYC).", "G₀W₀ of a doped supercell in our DFT code, 2 runs (60 atoms): 136 to 138 s each on 16 vCPUs (Intel Xeon)."]}